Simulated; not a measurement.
{"formula": "Cu2HgSiSeS3", "space_group": "Cm", "property": "spin–orbit splittings at the band edges", "method": {"name": "r²SCAN with spin–orbit coupling", "program": "dft", "known_error": "In our tests on 11 semiconductors with no atom heavier than tellurium, r²SCAN's split-off energies were typically 5% under the measured ones (in Carrier and Wei, arXiv:cond-mat/0403409), while its gaps are usually too narrow, and its spin splittings have had only one test against measurement (Sakano et al., arXiv:1205.3005)."}, "notes": ["The bands, and so the gap, were made self-consistent with spin–orbit coupling, with no atom moved.", "Coordinates of k are in the reciprocal axes of the conventional cell.", "The remaining notes are on the crystal's structure and ground state.", "r²SCAN puts Cu's and Ag's filled d levels too high, so such a compound's gap is typically 0.6 to 1.1 eV too narrow, and can close."], "caution": "Some of these results are doubtful; see the notes after them.", "structure": {"cell": {"a": 7.843, "b": 7.824, "c": 6.486, "beta": 126.52}, "sites": [["Cu", "4b", 0, 0.2351, 0], ["Hg", "2a", 0.4928, 0, 0.4884], ["Si", "2a", 0.9786, 0, 0.477], ["Se", "2a", 0.3418, 0, 0.7571], ["S", "2a", 0.8974, 0, 0.7409], ["S", "4b", 0.358, 0.2831, 0.2236]], "relaxed_in": "r²SCAN", "starting_structure": "a calculated one from the Open Quantum Materials Database"}, "values": {"r²SCAN_gap_without_the_coupling_eV": 0.59, "r²SCAN_gap_with_the_coupling_eV": 0.58, "valence_top_at": "near k = (0, 0.04, 0)", "conduction_bottom_at": "near k = (0.01, 0, 0)", "valence_spin_splitting_meV": 4, "valence_spin_splitting_coefficient_α_eV_Å": 0.16, "conduction_spin_splitting_meV": 2, "conduction_spin_splitting_coefficient_α_eV_Å": 0.23}, "ground_state": {"method": "r²SCAN", "program": "dft", "energy_above_hull_meV_per_atom": 30, "magnetic_order": "none"}, "notes_on_the_results": {"notes": ["r²SCAN's gap with the coupling, 0.58 eV, is well under HSE06's with spin–orbit coupling, 1.39, which can make the spin splittings many times too large.", "Without the coupling, the valence edge at Γ has three levels within 71 meV. With it, the second pair of levels there lies 45 meV lower than the first, and the third 82 meV lower. The closest fit to one threefold level has a split-off energy of 32 meV. That doesn't count as a value, since unrelated levels can fit so small an energy by chance.", "Without the coupling, the conduction edge isn't a threefold level that lies clear of the other bands, so it gets no split-off energy.", "Spins at the valence edge: the band's two branches lie 4.1 meV apart. The edge lies 0.033 Å⁻¹ from Γ, where time reversal makes them meet, and 2.7 meV higher than the band there. Near Γ they part by 2αk, with a linear coefficient α of 0.16 eV Å roughly along [0 0 1], 0.09 along [0 1 0], and next to nothing at right angles to both. The spins mix Rashba's pattern with Dresselhaus's. Their component along any one axis makes up at most 78% of their squared length, with each direction of k weighted by its splitting squared.", "Spins at the conduction edge: the band's two branches lie 2.3 meV apart. The edge lies 0.005 Å⁻¹ from Γ, where time reversal makes them meet, and under 1 meV lower than the band there. Near Γ they part by 2αk, with a linear coefficient α of 0.23 eV Å along [2 0 1], 0.13 along [0 1 0], and next to nothing at right angles to both. The spins circle round the point at right angles to k, in Rashba's pattern. Their component along any one axis makes up at most 77% of their squared length, with each direction of k weighted by its splitting squared."]}, "run_times": {"this_property": ["r²SCAN+SOC single point with band energies (8 atoms, 100 k-points, with a search for the band edges): 1.9 min on 16 vCPUs (AMD EPYC)."]}}